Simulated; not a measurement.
{"formula": "AgV2O6", "space_group": "P-1", "property": "lattice thermal conductivity", "of": {"temperature_K": 600}, "method": {"name": "the phonons' Boltzmann equation with three-phonon, four-phonon and isotope scattering but none by spins, and wave-like tunnelling between branches, on forces from r²SCAN", "program": "The DFT code, phono3py 4.13 and FourPhonon 1.3, with our own scripts for the force constants", "known_error": "In our test of r²SCAN near 300 K on 7 crystals with such strongly damped phonons, it was typically a factor of 1.4 from the measured value, and mostly too low. None of those was a metal or a magnet, or held hydrogen."}, "notes": ["The crystal is taken as perfectly ordered, and any mixing of its elements on one kind of site, as in a solid solution, would usually lower the conductivity, and greatly if their masses differ widely.", "The conductivity is a mean over directions, for the perfect lattice as it is at 0 K, whether or not that survives to this temperature.", "The force constants were fitted to the forces in 78 randomly displaced supercells, with Born charges found by perturbation theory with PBEsol+U, on the crystal as relaxed in that, with a U of 5 eV on Ag and 2.4 eV on V.", "The forces are those of the antiferromagnetic state that was calculated, at 0 K. Heat that the spins carry is left out, and so is their scattering of phonons. That scattering would lower the lattice's part, above all where the spins are disordered. In our test at 300 K, MnF₂, MnO and MnTe, and NiO and Fe₂O₃ with a U, came out at 0.7 to 1.4 times their measured conductivities, but Cr₂O₃ at 3.4 times.", "The strongest bonds set the cubic forces' share, which says little of a loosely held atom.", "The carriers' medians are weighted by the heat that each mode carries, and that of the free path needn't be the product of the other two. These medians follow whichever modes still carry the heat, so more scattering can raise them.", "The carriers' speed along a direction is only its part that way, and the figures that name no direction are of the mean.", "Branches are counted from the lowest at each wavevector.", "The phonons' mesh has 1,155 wavevectors, and a listed mode's share of the heat is that of all its equivalent wavevectors together. The modes nearest Γ also stand for the longer waves that the mesh misses, so their shares, and those of the lowest frequencies, depend on the mesh.", "Tunnelling between branches is in the conductivity, and is left out of the shares of the heat and of the medians.", "An element's sites are numbered in the order in which the structure lists them.", "The heat capacity and the diffusivity too are the vibrations' alone.", "Wavevectors q are in the reciprocal axes of the conventional cell.", "The remaining notes are on the crystal's structure and ground state.", "r²SCAN can choose the wrong magnetic order, or give one to a crystal that really has none."], "caution": "Some of these results are doubtful; see the notes after them.", "structure": {"cell": {"a": 3.588, "b": 4.985, "c": 6.677, "alpha": 69.18, "beta": 87.1, "gamma": 69.72}, "sites": [["Ag", "1a", 0, 0, 0], ["V", "2i", 0.1712, 0.6275, 0.6398], ["O", "2i", 0.0142, 0.9533, 0.6991], ["O", "2i", 0.3109, 0.3908, 0.4337], ["O", "2i", 0.2815, 0.3469, 0.8779]], "relaxed_in": "r²SCAN", "starting_structure": "a calculated one, made by putting other elements into a structure from the Materials Project or the Crystallography Open Database and relaxing it with the learned potential PET-OMat"}, "values": {"conductivity_W_per_m_K": 3.0, "conductivity_by_axis_W_per_m_K": {"a": 3.9, "b": 3.0, "c": 2.7}, "principal_conductivities_W_per_m_K": [2.0, 3.1, 4.0], "isotopically_pure_conductivity_W_per_m_K": 3.0, "conductivity_in_100_nm_grains_W_per_m_K": 2.7, "conductivity_by_axis_within_one_100_nm_grain_W_per_m_K": {"a": 3.6, "b": 2.6, "c": 2.4}, "frequency_below_which_heat_is_carried_in_100_nm_grains_cm-1": {"50%": 104, "90%": 478}, "percent_of_heat_by_the_lowest_three_branches_in_100_nm_grains": 54, "lattice_thermal_diffusivity_mm2_per_s": 0.92, "isochoric_heat_capacity_MJ_per_m3_K": 3.27, "heat_carriers": {"median_free_path_nm": 3.5, "median_speed_km_per_s": 2.9, "median_lifetime_ps": 1.6, "percent_of_heat_capacity_that_carries_half_the_heat": 2.9}, "heat_carriers_along_the_best_direction": {"median_speed_km_per_s": 2.4, "median_lifetime_ps": 1.0, "percent_of_heat_capacity_that_carries_half_the_heat": 3.2}, "heat_carriers_along_the_worst_direction": {"median_speed_km_per_s": 1.5, "median_lifetime_ps": 1.4, "percent_of_heat_capacity_that_carries_half_the_heat": 1.8}, "frequency_below_which_heat_is_carried_cm-1": {"50%": 90, "90%": 448}, "percent_of_heat_by_frequency_cm-1": {"0 to 100": 55, "100 to 200": 19, "200 to 300": 8, "300 to 400": 7, "400 to 500": 3, "500 to 600": 3, "600 to 700": 3, "over 700": 2}, "percent_of_heat_by_branch": {"1": 19, "2": 23, "3": 17, "4": 4, "5": 4, "6": 3, "7 to 27": 30}, "modes_that_carry_the_most_heat": [{"branch": 2, "at": "q = (0, 1/11, 1/7)", "equivalent_wavevectors": 2, "frequency_cm-1": 27, "speed_km_per_s": 3.7, "lifetime_ps": 30, "percent_of_heat": 2.3}, {"branch": 1, "at": "q = (0, 1/11, 1/7)", "equivalent_wavevectors": 2, "frequency_cm-1": 24, "speed_km_per_s": 3.2, "lifetime_ps": 34, "percent_of_heat": 1.9}, {"branch": 2, "at": "q = (1/15, 0, 0)", "equivalent_wavevectors": 2, "frequency_cm-1": 23, "speed_km_per_s": 3.4, "lifetime_ps": 31, "percent_of_heat": 1.7}, {"branch": 3, "at": "q = (0, 0, 1/7)", "equivalent_wavevectors": 2, "frequency_cm-1": 41, "speed_km_per_s": 6.0, "lifetime_ps": 6.6, "percent_of_heat": 1.3}, {"branch": 3, "at": "q = (1/15, 0, 0)", "equivalent_wavevectors": 2, "frequency_cm-1": 42, "speed_km_per_s": 5.9, "lifetime_ps": 7.2, "percent_of_heat": 1.2}, {"branch": 3, "at": "q = (0, 1/11, 1/7)", "equivalent_wavevectors": 2, "frequency_cm-1": 52, "speed_km_per_s": 6.2, "lifetime_ps": 5.7, "percent_of_heat": 1.2}, {"branch": 1, "at": "q = (1/15, 0, 0)", "equivalent_wavevectors": 2, "frequency_cm-1": 17, "speed_km_per_s": 3.4, "lifetime_ps": 20, "percent_of_heat": 1.1}, {"branch": 3, "at": "q = (1/15, 1/11, 0)", "equivalent_wavevectors": 2, "frequency_cm-1": 49, "speed_km_per_s": 6.0, "lifetime_ps": 6.1, "percent_of_heat": 1.1}], "heat_capacity_weighted_anharmonic_linewidth_percent_of_frequency": 5.2, "cubic_forces_at_classical_thermal_displacements_percent_of_harmonic": 22, "four_phonon_percent_of_heat_carrying_phonons_scattering": 14, "tunnelling_percent_of_conductivity": 20}, "ground_state": {"method": "r²SCAN", "program": "dft", "energy_above_hull_meV_per_atom": 17, "magnetic_order": "antiferromagnetic"}, "notes_on_the_results": {"notes": ["The direction of the lowest principal value lies 35° from the normal to a and b.", "The conductivity would be 13% higher without four-phonon scattering, and 2% lower in the relaxation-time approximation.", "Our own correction for the longest sound waves, which phono3py's mesh samples poorly, gives 8% of the conductivity.", "The grains' walls are taken to scatter every phonon. The conductivity in grains includes 0.59 W/(m K) of tunnelling, which was calculated again with the walls' scattering added to the modes' widths. The values by axis within one grain include tunnelling.", "Tunnelling isn't calculated again for the mean values without four-phonon scattering and with one isotope of each element, but is held at 0.59 W/(m K).", "By the fitted force constants, the lowest optical mode at Γ is 114 cm⁻¹, with 62% of its kinetic energy on Ag, 26% on V and 12% on O; and the lowest mode of the waves that double the cell, at q = (0, 0, 1/2), is 47 cm⁻¹, moving the atoms mostly along a, with 57% of its kinetic energy on V and 43% on O (16% on O2 and 14% on O3). A mode can be low because its atoms are heavy, so these shares needn't show which atom is held most loosely.", "At 600 K its phonons are strongly damped. Heat then also shifts their frequencies, which is left out, and can change the value by a third or more.", "A separate calculation of its harmonic spectrum, by frozen waves, found no imaginary mode at its own wavevectors.", "The remaining notes are on the crystal's structure and ground state.", "The crystal's relaxation moved far from the starting structure.", "Without a U, the gap in r²SCAN of a compound with moments on an open d shell can be several times too narrow."]}, "run_times": {"this_property": ["Drawing of randomly displaced supercells: 2 s on 4 vCPUs (Intel Xeon).", "r²SCAN single point, 82 runs (spin-polarised): from 46 s (54 atoms, 30 k-points) to 3.6 min (90 atoms, 48 k-points) on 16 vCPUs (AMD EPYC), summing to 2.2 h.", "PBEsol+U single point, 3 runs (18 atoms, spin-polarised): from 7 s to 10 s (both of those: 36 k-points, light settings) on 4 vCPUs, summing to 27 s.", "PBEsol+U single point (18 atoms, 60 k-points, spin-polarised): 14 s on 16 vCPUs (Intel Xeon).", "PBEsol+U single point, 2 runs (18 atoms, spin-polarised): 3 s (210 k-points) and 4 s (256 k-points) on one H100 GPU.", "PBEsol+U search for the lowest filling of the orbitals, 2 runs (18 atoms, 12 k-points, spin-polarised, light settings): 4 to 5 s each on 4 vCPUs.", "PBEsol+U relaxation (18 atoms, 96 k-points, spin-polarised, 7 steps): 22 s on 16 vCPUs (AMD EPYC).", "PBEsol+U single point with band energies (18 atoms, 210 k-points, bands at 324 k-points, spin-polarised): 4 s on one H100 GPU.", "PBEsol+U single point with band energies, 2 runs (18 atoms, 210 k-points, spin-polarised): 16 s (bands at 76 k-points) and 17 s (bands at 15 k-points) on 16 vCPUs (Intel Xeon).", "PBEsol+U DFPT permittivity and Born charges with their ground state (18 atoms, 210 k-points, further k-points of its own for the field's response, spin-polarised): 11 s on one H100 GPU.", "phono3py and FourPhonon, phonon Boltzmann transport with three-phonon scattering and randomly sampled four-phonon processes, after a fit of force constants to given forces (9 atoms, 1,155 three-phonon q-points): 7.7 min on 16 vCPUs (AMD EPYC).", "Together these used 37 vCPU-hours and 22 s of an H100."]}}